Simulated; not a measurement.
{"formula": "Cu2BeSnTe4", "space_group": "I-4", "property": "effective masses", "method": {"name": "r²SCAN+rVV10 without spin–orbit coupling or phonons, as the bare bands' conductivity masses, averaged over each edge's carriers at 300 K", "program": "The DFT code and BoltzTraP2 26.3.1"}, "notes": ["A carrier's mass is the harmonic mean over directions.", "The distance to the next band is the least at one k-point, among the states within 0.1 eV of the edge.", "Spin–orbit coupling on its heavy atoms can change the masses markedly.", "Spin–orbit coupling splits a degenerate valence top, and can make the holes' density-of-states mass lighter.", "Coordinates of k are in the reciprocal axes of the conventional cell.", "The remaining notes are on the crystal's structure and ground state.", "The ground state's two gaps alone don't show whether spin–orbit coupling has inverted the bands.", "r²SCAN+rVV10 puts Cu's and Ag's filled d levels too high, so such a compound's gap is typically 0.6 to 1.1 eV too narrow, and can close.", "With spin–orbit coupling a gap in r²SCAN+rVV10 is usually too narrow, unless the bands are inverted, so it needn't be nearer the real one than the gap without."], "caution": "Some of these results are doubtful; see the notes after them.", "values": {"electron_mass_mₑ": 0.22, "electron_masses_by_direction_mₑ": {"in the ab plane": 0.21, "along c": 0.25}, "electron_density_of_states_mass_mₑ": 0.36, "effective_density_of_conduction_states_at_300_K_per_cm3": 5.4e+18, "conduction_bottom_at": "zone-boundary point k = (0.5, 0.5, 0)", "distance_to_the_next_conduction_band_eV": 1.25, "hole_mass_mₑ": 0.42, "hole_masses_by_direction_mₑ": {"in the ab plane": 0.41, "along c": 0.43}, "hole_density_of_states_mass_mₑ": 0.98, "effective_density_of_valence_states_at_300_K_per_cm3": 2.4e+19, "valence_top_at": "Γ", "distance_to_the_next_valence_band_eV": 0.0}, "structure": {"cell": {"a": 5.992, "c": 11.876}, "sites": [["Cu", "2a", 0, 0, 0], ["Cu", "2c", 0, 0.5, 0.25], ["Be", "2b", 0, 0, 0.5], ["Sn", "2d", 0, 0.5, 0.75], ["Te", "8g", 0.2251, 0.2591, 0.3866]], "relaxed_in": "r²SCAN+rVV10", "starting_structure": "a calculated one, made by putting other elements into a structure from the Materials Project or the Crystallography Open Database and relaxing it with the learned potential PET-OMat"}, "ground_state": {"method": "r²SCAN+rVV10", "program": "dft", "energy_above_hull_meV_per_atom": 16, "magnetic_order": "none"}, "notes_on_the_results": {"notes": ["Two bands meet at the valence top.", "The gap of these bands, 0.26 eV, is well under HSE06's with spin–orbit coupling, 0.53, so a light band's mass is probably too light."], "on_the_method": {"known_error": "These bands' gap is far from HSE06's, which our tests don't cover, and a light band's mass can then be off by a factor of two or more."}}, "run_times": {"this_property": ["r²SCAN+rVV10 single point with band energies (8 atoms, 128 k-points, bands at 39 k-points): 27 s on 4 vCPUs (AMD EPYC).", "r²SCAN+rVV10 single point with band energies, 5 runs (8 atoms, 128 k-points): from 27 s (bands at 243 k-points) to 56 s (bands at 320 k-points) on 16 vCPUs, summing to 3.4 min.", "BoltzTraP2, band interpolation and Boltzmann transport (8 atoms, 4 bands, 766 irreducible k-points): 22 s on 4 vCPUs (Intel Xeon).", "Together these used 57 vCPU-minutes."]}}